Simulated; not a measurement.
{"title": "Selective deposition: Ru(EtCp)₂ [bis(ethylcyclopentadienyl)ruthenium] on a layer of the inhibitor Hthd [2,2,6,6-tetramethyl-3,5-heptanedione (enol)] on bare Cu(111)", "layer": {"each_molecule_binds_by": "Hthd → C₁₁H₁₉O₂* + ½ H₂", "molecules_in_the_full_cell": 2, "molecules_per_nm2": 1.3, "note": "The layer is taken as given here, whether or not it would form and last at a process's temperature."}, "notation": "A star marks what is bound to the surface, and an inhibitor's group is written as its formula in square brackets.", "series": [{"series": "Selective deposition: Ru(EtCp)₂ [bis(ethylcyclopentadienyl)ruthenium] on a layer of Hthd [2,2,6,6-tetramethyl-3,5-heptanedione (enol)] on each surface", "what_changes": "the surface"}, {"series": "Selective deposition: each precursor on a layer of Hthd [2,2,6,6-tetramethyl-3,5-heptanedione (enol)] on bare Cu(111)", "what_changes": "the precursor"}, {"series": "Selective deposition: Ru(EtCp)₂ [bis(ethylcyclopentadienyl)ruthenium] on a layer of each inhibitor on bare Cu(111)", "what_changes": "the inhibitor"}], "method": {"slab": "The slab was cut from the bulk crystal, with 4 atomic layers. The lowest 2 are held at the bulk's places. Its pattern was then repeated in a wider cell. Learned potentials proposed the layer's packing. For this record DFT relaxed all but the 54 held atoms of the slab's 172 (Cu₁₀₈C₂₂H₃₈O₄), in a periodic cell of 13.08 by 13.08 Å at 120° (1.48 nm²) that is 30 Å high. Those atoms and that height are the full layer's.", "dft": "Plane-wave PAW DFT, with a cutoff of 540 eV (around which the plane waves fade out), a 2×2 mesh of k-points shifted from Γ by 0.5 and 0.5 of a step, Gaussian smearing of 0.2 eV and a dipole correction. Each gas is one molecule in a box, at the same cutoff. Structures were converged on r²SCAN+rVV10's own forces, to 0.05 eV/Å, or at worst 0.1, unless a doubt says otherwise, by our optimiser, in which a learned potential only chooses the next point. Each energy is then a single point with a search for lower electronic states, magnetic ones included. The values in optB88-vdW and rev-vdW-DF2 are such single points on r²SCAN+rVV10's structures, and not those methods' own minima or saddles.", "search": "The structures were proposed by the potential PET-MAD (PET-MAD-S 1.6, learned from r²SCAN without spin), with D3(BJ) added. For binding, the whole precursor was dropped on the layer from up to 30 starts, and the lowest were briefly annealed with the layer. A reaction's own start counts as bound too, unless the potential's way in to it has a hump that would hinder it. A lower start behind such a hump is noted, or listed as a reaction if it binds by over 1.8 eV. Each search's energies count from the lowest, in DFT, of a few forms of the layer alone, among them any lower one that it had itself made. These reactions were searched, unless a note says otherwise: up to three sorts with the face itself, at the roomiest places that the layer leaves, and the likeliest of a few sorts of attack on the inhibitor. For each, the precursor was lowered into the layer from up to 30 starts, held with its bonds half made, and annealed. The lowest structures were climbed to saddles, or scanned along those bonds. Where the top was low, the precursor was also drawn back out by stages, to look for a higher point on its way in. DFT then converged the best path's top and its products, but didn't follow the path between them. A saddle has a negative curvature in DFT along the reacting bonds, and may have soft unstable motions besides. Where none was reached, the top is a structure that springs held, without the springs' energy, which can lie above or below the true saddle. Where the way in has a top too, the values are for the one whose free energy at 500 K is estimated to be higher, and each rate takes whichever is higher by its own method and temperature. One search or more was repeated with springs that keep the face's reacting atoms or the attacked inhibitor in place, as its first path had strayed. That can also bar a real path, such as one that pulls an atom out of the face. A second learned potential also annealed some of the best structures, and its structure is used where DFT found that clearly lower. A lower pose or path, or another reaction altogether, may exist.", "states": "All of these are r²SCAN+rVV10's, unless a key names another method. An atom's number is its place in the cell, and a bonded neighbour is any atom within about 1.3 times the sum of the covalent radii, which at a saddle can be a mere contact. Energies count from the surface before the step, with any arriving gas far away. The dipole is the whole cell's, and is positive where its positive end is on top. The room above a site is the mean distance to the inhibitors' nearest heavy atom from points 1.5, 3 and 4.5 Å above it, each counted up to 6 Å. Positions are those of the precursor and the atoms that hold it, with the vacuum along +z.", "rates": "Rates are by transition-state theory, from each named method's energies on r²SCAN+rVV10's structures, with a value for each temperature. The spread is the range of the methods' logarithms. rev-vdW-DF2 and optB88-vdW are close kin, so their agreement shows little. Gases are ideal, with their translation, rigid rotation, symmetry number and spin. Estimated vibrations come from a rule of ours, which turns a gas's rigid motions into soft vibrations and is fitted to calculated ones, so their prefactors are only typical ones. On 919 calculated states, most of them outside that fit, it misses the free energy's thermal part by 12% on average (about 13-fold in a rate at 280 °C), and by far more with bulky ligands, so it's shifted to match a like calculated state where there is one. For a bulky precursor that is bonded or reacting on an insulator's layer, that shift instead comes from fits of ours to how tightly its structure is held, made on about 4,000 calculated states. With each face left out in turn, they miss those states' thermal part by 5% on average (about threefold in a rate at 250 °C). They're less sure in the most crowded states, and at a top that is no saddle. On a conductor's layer the same fits are used, and are less sure, since they were made on insulators. They're corrected there by half of their mean miss on the clean face, for that precursor or else for others. Every site is taken to cover 0.2 nm², to match the calculated one, to ignore its neighbours and to trap each molecule that strikes it while it's empty. Desorption follows from that by detailed balance. “At once” marks a constant over kT/h, about 10¹³ s⁻¹, where this theory fails and no spread is given. A reaction's rate is how fast an unreacted site is converted for good, if that were its only reaction. A product can fall back until its by-product leaves, or until a further step uses it up, which is assumed to take a second. Only the time that a site spends unreacted is counted, so a rate can exceed that step's. An H atom that splits off an arriving molecule on a metal is assumed not to return. The rate includes the wait for a molecule, so it can't exceed the collisions, and methods that all reach that limit may still differ on the barrier. Tunnelling, other conformers and a weakly bound molecule's free gliding are left out, so the spread isn't the whole error. These are single steps on an ideal face, and not rates of growth."}, "known_errors": ["This method's transition states missed our check against measurements: r²SCAN+rVV10 put 18 of 19, mostly of small molecules on silicon and metals, lower against the gas than experiments do, and was off by 0.38 eV on average (76% of their mean size, or 3.7 decades in a rate at 250 °C), and rev-vdW-DF2 by 0.30 eV (59%). A second check judged r²SCAN+rVV10's mean errors by pass marks that we fixed beforehand. Its measurements are mostly of small molecules, and its desorptions mostly of weakly bound ones, near 200 K. The 55 free-energy barriers to desorption from metals were 22% off, mostly too high, which passes, but is no better than guessing one value for all (rev-vdW-DF2 was 30% off, mostly too low, and misses). Without Au and Ag r²SCAN+rVV10's error is 32%, which would miss. The 31 on bare oxides and graphite were 18% off, which passes (rev-vdW-DF2 was 29% off, and misses). The 20 prefactors of desorption were 1.5 decades off, mostly too high, which only just passes, but is no better than guessing one value for all. The 16 free-energy barriers to a first reaction on metals were 26% off, mostly too low, which misses (rev-vdW-DF2 was 26% off, mostly too low, and misses). The 14 free-energy barriers to a layer's decomposition on metals were 51% off, mostly too high, which misses, and is no better than guessing one value for all (rev-vdW-DF2 was 50% off, and misses). The worst was four times too high, in a perfect layer that left its fragments no free site, and 3 more layers gave no value. The 10 chances that a precursor reacts at a collision were 4.2 decades off, too high in 8, which misses, and is no better than guessing one value for all (rev-vdW-DF2 was 4.0 decades off, too high in 8, and misses). About half of those references are our estimates from the dose that saturates a face, whereas the calculation is for its best site. The 12 chances that H₂ or CH₄ reacts at a collision with a metal were 1.6 decades off, too high in 12, which passes (rev-vdW-DF2 was 1.0 decades off, too high in 10, and passes). The 43 full layers' densities were 27% off, which misses. On metals the outcome was right for 42 of 43 molecules that react on heating, and 18 of 27 that leave whole, which misses. Another 5 of its slowest cases hadn't ended. No rate was checked for a precursor of Mo, Ru or Hf, on a native oxide, or for any precursor on a layer.", "The layer is one packing in a small periodic cell, on an ideal slab, and a missing molecule repeats in every cell. A real layer has a range of gaps, and boundaries and dirt, and can spread aside to make room. A co-reactant can also change it, as by hydrolysing a silane's remaining ligands. So these numbers don't say whether a real film grows. No barrier in a layer has been checked against a measurement.", "Forty cases on layers were searched again, from another seed and with twice the effort. In r²SCAN+rVV10, 76 bound states moved by 0.06 eV on average (5% of the binding), and three were lower by 0.2 to 0.9 eV. 126 reactions' tops moved by 0.15 eV (13% of their mean distance from the gas's level): 12 were lower by 0.2 to 1.3 eV, and 14 higher by 0.2 to 1.0. So the fastest rate at 250 °C moved over a hundredfold on 17 of 75 faces. Both searches share their potentials and their rules for sites, and can miss the same path.", "Outside the rates, energies are electronic ones, extrapolated to no smearing, with no zero-point, thermal or entropy terms and no spin–orbit coupling. They hold for this slab and coverage, and the slab's size wasn't varied for this case.", "These are calculated steps on ideal slabs, and no forecast of whether or where a film grows, even where the methods agree. A rule that we built on such steps called 22 of 50 published cases of selective deposition rightly (44%), where always saying “no selectivity” gets 25."], "on_the_full_layer": {"the_layer_alone": {"room_above_the_roomiest_site_Å": 3.1, "work_function_eV": 3.3, "dipole_e_Å": 1.37}, "binding": {"doubts": ["Some of these results are doubtful; see the notes after them."], "value": {"quantity": "adsorption energy of the whole precursor, which is negative where it binds", "eV": {"r²SCAN+rVV10": -0.76, "optB88-vdW": -1.03, "rev-vdW-DF2": -0.66}, "agreement": "The slab's 3 methods with dispersion agree on the sign, and span 0.37 eV, or 49% of r²SCAN+rVV10's value."}, "held_by": "no bond or hydrogen bond, going by distances", "shortest_distances_Å": {"its C to an inhibitor's H": 2.5}, "height_of_its_Ru_above_the_undisturbed_layer's_highest_heavy_atom_Å": 0.5, "bader_charge_of_the_bound_molecule_e": -0.01, "notes_on_the_results": {"doubts": ["The search moved inhibitors by up to 2.2 Å across the face, and the energies include that. No barrier to those moves was calculated, so the layer may block more than this shows."]}}, "reactions": [{"sort": "scission of its Ru–EtCp bond", "equation": "Ru(EtCp)₂ → Ru(EtCp)* + EtCp*", "outcome": "Its products didn't keep their bonds as DFT relaxed them."}, {"sort": "scission of one of its C–H bonds", "equation": "Ru(EtCp)₂ → C₁₄H₁₇Ru* + H*, by C–H scission"}, {"sort": "an attack at the O that anchors the inhibitor, with a ligand going to the face's Cu", "equation": "[C₁₁H₁₉O₂]* + Ru(EtCp)₂ → EtCp* + [C₁₁H₁₉O₂]Ru(EtCp)*", "outcome": "Its products didn't keep their bonds as DFT relaxed them."}], "rates": {"celsius": [150, 250, 350], "gas_pressure_Pa": 10, "log10_collisions_with_a_site_per_second": [4.2, 4.1, 4.1], "the_whole_molecule": {"vibrations": "estimated", "entropy_of_adsorption_J_per_mol_K_at_250_C_and_1_bar": -198, "desorption": {"log10_prefactor_per_second_at_250_C": 18.2, "arrhenius_activation_energy_eV_at_250_C": {"r²SCAN+rVV10": 0.65, "rev-vdW-DF2": 0.54, "optB88-vdW": 0.92}, "log10_rate_constant_per_second": {"r²SCAN+rVV10": [10.5, 12.0, 13.0], "rev-vdW-DF2": [11.7, 13.0, "at once"], "optB88-vdW": [7.3, 9.4, 10.8], "spread": [4.4, 3.6, null]}}, "log10_share_of_sites_taken_if_it_did_not_react": {"r²SCAN+rVV10": [-6.4, -7.9, -8.9], "rev-vdW-DF2": [-7.6, -8.9, -9.7], "optB88-vdW": [-3.1, -5.2, -6.7], "spread": [4.5, 3.7, 3.0]}}, "reactions": [{"equation": "Ru(EtCp)₂ → C₁₄H₁₇Ru* + H*, by C–H scission"}]}}, "on_the_layer_with_one_molecule_missing": {"the_layer_alone": {"room_above_the_roomiest_site_Å": 5.3, "work_function_eV": 3.8, "dipole_e_Å": 0.95}, "binding": {"origin": "It was proposed on the full layer, and DFT began from that layer's structures less the missing molecule, since the search here had found nothing as low.", "doubts": ["Some of these results are doubtful; see the notes after them."], "value": {"quantity": "adsorption energy of the whole precursor, which is negative where it binds", "eV": {"r²SCAN+rVV10": -1.18, "optB88-vdW": -1.32, "rev-vdW-DF2": -1.0}, "agreement": "The slab's 3 methods with dispersion agree on the sign, and span 0.32 eV, or 27% of r²SCAN+rVV10's value."}, "held_by": "no bond or hydrogen bond, going by distances", "shortest_distances_Å": {"its C to the face's Cu": 2.82}, "height_of_its_Ru_above_the_undisturbed_layer's_highest_heavy_atom_Å": -0.5, "bader_charge_of_the_bound_molecule_e": -0.03, "notes_on_the_results": {"doubts": ["The search moved inhibitors by up to 2.3 Å across the face, and the energies include that. No barrier to those moves was calculated, so the layer may block more than this shows."]}}, "reactions": [{"sort": "scission of its Ru–EtCp bond", "equation": "Ru(EtCp)₂ → Ru(EtCp)* + EtCp*", "outcome": "Its products didn't keep their bonds as DFT relaxed them."}, {"sort": "scission of one of its C–H bonds", "equation": "Ru(EtCp)₂ → C₁₄H₁₇Ru* + H*, by C–H scission"}, {"sort": "an attack at the O that anchors the inhibitor, with a ligand going to the face's Cu", "equation": "[C₁₁H₁₉O₂]* + Ru(EtCp)₂ → EtCp* + [C₁₁H₁₉O₂]Ru(EtCp)*", "outcome": "Its products didn't keep their bonds as DFT relaxed them."}], "rates": {"celsius": [150, 250, 350], "gas_pressure_Pa": 10, "log10_collisions_with_a_site_per_second": [4.2, 4.1, 4.1], "the_whole_molecule": {"vibrations": "estimated", "entropy_of_adsorption_J_per_mol_K_at_250_C_and_1_bar": -198, "desorption": {"log10_prefactor_per_second_at_250_C": 18.2, "arrhenius_activation_energy_eV_at_250_C": {"r²SCAN+rVV10": 1.07, "rev-vdW-DF2": 0.89, "optB88-vdW": 1.21}, "log10_rate_constant_per_second": {"r²SCAN+rVV10": [5.5, 8.0, 9.6], "rev-vdW-DF2": [7.6, 9.7, 11.0], "optB88-vdW": [3.8, 6.6, 8.5], "spread": [3.8, 3.1, 2.5]}}, "log10_share_of_sites_taken_if_it_did_not_react": {"r²SCAN+rVV10": [-1.4, -3.8, -5.5], "rev-vdW-DF2": [-3.4, -5.5, -6.9], "optB88-vdW": [-0.2, -2.5, -4.4], "spread": [3.2, 3.0, 2.5]}}, "reactions": [{"equation": "Ru(EtCp)₂ → C₁₄H₁₇Ru* + H*, by C–H scission"}]}}, "run_times": ["annealing of the layer with the learned potential PET-MAD and D3(BJ), 2 runs (140 to 172 atoms): 351 to 1,108 s each on 16 vCPUs (AMD EPYC, Intel Xeon).", "search for the precursor's poses on the layer with the learned potential PET-MAD and D3(BJ), 2 runs (173 to 205 atoms): 965 to 1,083 s each on 16 vCPUs (Intel Xeon).", "search for the precursor's reaction in the layer with the learned potential PET-MAD and D3(BJ), 8 runs (173 to 205 atoms): 3,063 to 4,476 s each on 16 vCPUs (AMD EPYC, Intel Xeon).", "r²SCAN+rVV10 relaxation of a molecule in the DFT code, with the learned potential PET-MAD choosing the steps, 2 runs (33 atoms): 48 to 336 s each on 16 vCPUs (AMD EPYC).", "r²SCAN+rVV10 single point of a molecule in the DFT code, with a search for lower electronic states (33 atoms): 36 s on 16 vCPUs (AMD EPYC).", "r²SCAN+rVV10 relaxation, with the learned potential PET-MAD choosing the steps, 24 runs (140 to 205 atoms): 68 to 5,581 s each on 16 vCPUs (AMD EPYC, Intel Xeon).", "anneals by molecular dynamics, and relaxations with a learned potential, and not DFT, 8 runs (173 to 205 atoms): 62 to 250 s each on one shared H100.", "r²SCAN+rVV10 single point, with a search for lower electronic states, 9 runs (140 to 205 atoms): 1,245 to 4,592 s each on 16 vCPUs (AMD EPYC, Intel Xeon).", "r²SCAN+rVV10 search for a saddle in the DFT code, with the learned potential PET-MAD choosing the steps, 4 runs (173 to 205 atoms): 493 to 2,197 s each on 16 vCPUs (AMD EPYC, Intel Xeon).", "rev-vdW-DF2 single point, with a search for lower electronic states, 8 runs (140 to 205 atoms): 710 to 3,731 s each on 16 vCPUs (AMD EPYC, Intel Xeon).", "optB88-vdW single point, with a search for lower electronic states, 8 runs (140 to 205 atoms): 871 to 2,156 s each on 16 vCPUs (AMD EPYC, Intel Xeon).", "rev-vdW-DF2 single point of a molecule in the DFT code, with a search for lower electronic states (33 atoms): 32 s on 16 vCPUs (AMD EPYC).", "optB88-vdW single point of a molecule in the DFT code, with a search for lower electronic states (33 atoms): 22 s on 16 vCPUs (AMD EPYC).", "a run of the DFT code that needed more memory, 3 runs (173 atoms): 1,298 to 3,354 s each on 16 vCPUs (AMD EPYC, Intel Xeon).", "r²SCAN+rVV10 single point, with a search for lower electronic states (173 atoms): 1,070 s on 32 vCPUs (Intel Xeon).", "rev-vdW-DF2 single point, with a search for lower electronic states (173 atoms): 468 s on 32 vCPUs (AMD EPYC).", "optB88-vdW single point, with a search for lower electronic states (173 atoms): 385 s on 32 vCPUs (AMD EPYC)."]}